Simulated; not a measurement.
{"formula": "Cu2InCl6", "space_group": "C2/c", "property": "magnetic ground state among collinear orders", "method": {"name": "r²SCAN+U+rVV10 (U = 3 eV on Cu)", "program": "dft", "known_error": "It can choose the wrong order, or give one to a crystal that really has none, and on three antiferromagnets of divalent Cu in our tests, r²SCAN with a U made the strongest coupling 1.3 to 1.9 times the measured one. Its competing phases and elements may have used any of our builds. Put on one zero, their energies agreed within 0.13 meV per atom in nine of ten, but about one magnetic run in fifty ended in another state."}, "notes": ["The moments are spins alone, and a site's is that within a sphere whose radius is about 0.4 of its atom's shortest bond.", "A label such as Cl2 counts that element's sites, in the structure's order."], "caution": "Some of these results are doubtful; see the notes after them.", "values": {"magnetic_order": "ferromagnetic", "kind_of_order_is_decided_in_this_method": false, "net_moment_μB_per_formula_unit": 1.0, "magnetisation_T": 0.056, "site_moments_μB": {"Cu": 0.33, "Cl2": 0.04, "Cl3": 0.08}, "spin_polarisation_at_fermi_level_percent": -100, "whole_band_gap_of_the_insulating_spin_eV": 3.14, "list_of_orders": [{"order": "spins opposed in none of the Cu–Cu pairs at 3.03 Å, none at 3.58 Å and all at 5.48 Å", "energy_meV_per_magnetic_atom": 0.0}, {"order": "spins opposed in none of the Cu–Cu pairs at 3.03 Å, none at 3.58 Å and half at 5.48 Å", "energy_meV_per_magnetic_atom": 0.0}, {"order": "parallel spins", "energy_meV_per_magnetic_atom": 0}, {"order": "spins opposed in all of the Cu–Cu pairs at 3.03 Å, none at 3.58 Å and none at 5.48 Å", "energy_meV_per_magnetic_atom": 4.0}]}, "structure": {"cell": {"a": 12.131, "b": 11.336, "c": 6.216, "beta": 101.69}, "sites": [["Cu", "8f", 0.1249, 0.0786, 0.2518], ["In", "4e", 0, 0.4049, 0.25], ["Cl", "8f", 0.1204, 0.4278, 0.6297], ["Cl", "8f", 0.1307, 0.2616, 0.1301], ["Cl", "8f", 0.1187, 0.0966, 0.606]], "relaxed_in": "r²SCAN+U+rVV10 (U = 3 eV on Cu)", "starting_structure": "a calculated one from the Alexandria database"}, "ground_state": {"method": "r²SCAN+U+rVV10", "program": "dft", "energy_above_hull_meV_per_atom": 62}, "notes_on_the_results": {"notes": ["By their coarse meshes of k-points, the list's energies can be several meV off.", "The polarisation is averaged over about 0.1 eV, and is negative since it favours the minority spin.", "The magnetic order is undecided, since the lowest states are too close to rank with confidence. One of them has opposed spins and no net moment, and the values are for another.", "This is the lowest state found from 17 collinear starts. The list's distances and energies, per Cu, are from rougher runs with fewer k-points, on the structure relaxed from parallel spins. With the full k-points, and relaxed only where that promised a gain, the best other state lies within 0.1 meV per Cu of it. The list leaves out further states, from +4.0 up.", "The electrons with a U may settle in several states, and this is the lowest that a search found in this cell.", "It is a half-metal, with its gap in the majority spin.", "The crystal comes out as a metal with its U, which suits insulators: a U favours moments, and an order of charges or orbitals that would open a gap can be missed."]}}